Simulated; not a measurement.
{"material": "amorphous SiO₂/largely crystalline HfO₂ with an oxide layer of Ac, at 10.9×10¹⁴ cations/cm²", "family": "thinner and thicker dipole layers between amorphous silica and largely crystalline hafnia", "design": {"dopant": "Ac", "codopant": null, "share": 50, "cations": 12}, "added_cations_1e14_per_cm2": {"Ac": 10.88}, "method": "Learned potentials made this structure. NEP89 quenched the two films, and PET-MAD relaxed them, and then, with every mass set to 25 u, melted the middle of the stack at 5000 K, held it at 3200 K for 4.5 ps, cooled it to 1400 K in 9 ps and then to 100 K, and relaxed it. r²SCAN at 500 eV (PAW, Γ point, dipole correction) then relaxed it for up to 12 steps, towards 0.12 eV/Å. Atoms tagged 0 stayed where the potentials put them, and those tagged 2 moved as one body. The undoped stacks' and crystalline oxides' values were calculated beforehand in the DFT code, with the same PAW files. A threshold shift is the vacuum step of a blank, which is the same stack with a layer of HfO₂, less this stack's. The blank's layer has as many cations as this one. What HSE06 adds to the blank is taken from a blank with eight. No cell was tested for whether bonds still join the silica to the hafnia.", "check_against_measurements": "At this dose the method failed its check. With La, Al and Y, mean shifts from the blank were 0.37 V off, where predicting no shift gives 0.29, though the three came out in the measured order. From the stack with no layer, which wasn't the check's zero, they were 0.20 V off. The measured values were interpolated or scaled from other doses, and the other elements and quantities are unchecked at this one. No measured shift was compared for Ac.", "limits": "There is no silicon channel, gate metal or fixed charge, and the layer was put at the interface by hand. The potentials have no explicit long-range electrostatics. PET-MAD's energies favour large dipoles more than r²SCAN's do, so it probably exaggerates differences between layers. The slab's free faces can set its gap. The melt's height is fixed by an assumed volume for each oxide, which the added thickness mostly repeats.", "note": "This is one small glass. Its step scatters from glass to glass by 0.6 to 1.2 V, depending on the layer, so only the mean of many is a prediction. A state's shares are as the DFT code divides it among the atoms, and another division would give other shares.", "zero_of_the_shifts": "The blank only adds HfO₂ to HfO₂, which should shift nothing, yet its vacuum step lies 0.41 ± 0.05 V from that of the stack with no layer, for an unknown cause. So the zero of these shifts is unsure by about that much, and those from the blank were mostly more negative than the measured ones.", "threshold_shift_of_all_cells_V": {"mean": -0.761, "standard_error": 0.081, "cells": 127, "mean_from_the_stack_with_no_layer": -0.349}, "r2SCAN": {"vacuum_step_hafnia_less_silica_eV": -0.341, "slab_gap_eV": 3.771, "highest_filled_state_shares": {"Si": 0.0, "O": 0.94, "Hf": 0.02, "Ac": 0.04}, "lowest_empty_state_shares": {"Si": 0.02, "O": 0.46, "Hf": 0.49, "Ac": 0.02}, "threshold_shift_V": -1.243, "largest_force_left_eV_per_angstrom": 0.141, "dopants": {"Ac": {"effective_coordination_number": 5.89, "oxygen_bond_angstrom": 2.557, "share_of_its_oxygens_on_Si": 0.41, "share_of_its_oxygens_on_Hf": 0.57}}, "Si_O_Si_bridges": 41, "oxygens_on_one_Si": 14, "O_O_bonds": 0}, "structure_from_the_learned_potentials": {"cell_angstrom": [10.5, 10.5, 31.0], "elements": "Si Si O O O O O Si O O Si O O O Si O O O Si O O Si Si O O O O Si O O O O Si O Si O Si O Si O O O O O Si O Si Si Si O O Si Si O O O O O O Si O O O O O Si O Si Si O Si O O O O Hf O Hf Hf Hf O O O O O O Hf Hf Hf O O O Hf Hf Hf O O O O O Hf O O O O Hf Hf O O Hf O Hf O O O Hf Hf O O O Hf Hf O O Hf O Hf Hf O Hf O Hf O O O O O O O O O O O O Ac O O O O Ac Ac Ac O O Ac O O Ac Ac O O Ac Ac O O O O Ac O O O O Ac Ac", "tags": "000111010100000011001001000110110001111011011111100000000101101100010110222122122112112112122112112122221111222212121212121111222122111111112222111111111111111111111111111111", "positions_angstrom": [[7.484, 8.54, 5.992], [7.099, 0.85, 5.981], [1.597, 6.34, 5.65], [1.602, 10.49, 14.027], [6.484, 4.269, 12.176], [9.337, 9.884, 11.839], [4.735, 9.194, 8.659], [2.333, 9.328, 11.445], [6.748, 2.186, 5.114], [1.048, 2.92, 13.704], [2.865, 2.581, 6.117], [6.34, 3.605, 7.225], [8.898, 7.745, 6.039], [1.711, 3.65, 5.68], [1.023, 4.974, 6.291], [5.766, 0.5, 6.881], [5.36, 2.51, 13.894], [8.327, 5.983, 11.35], [5.43, 6.338, 5.756], [4.28, 2.982, 5.477], [7.68, 2.705, 9.645], [6.027, 9.98, 8.131], [9.657, 0.68, 7.811], [9.741, 1.857, 11.013], [5.428, 6.012, 7.371], [2.886, 7.628, 7.607], [1.308, 4.886, 7.894], [6.59, 2.782, 12.885], [1.188, 5.74, 10.309], [9.919, 5.189, 6.1], [6.573, 0.304, 9.439], [0.205, 5.535, 13.837], [6.574, 5.019, 8.008], [10.076, 2.051, 8.605], [5.82, 3.424, 5.684], [2.281, 2.956, 10.349], [2.085, 0.158, 15.575], [7.933, 2.79, 13.797], [2.353, 4.628, 10.716], [6.456, 7.503, 5.326], [4.902, 2.36, 9.671], [9.717, 4.416, 9.489], [7.07, 8.876, 7.54], [5.836, 6.781, 11.659], [6.786, 5.584, 11.138], [6.448, 5.044, 9.614], [1.452, 4.499, 13.768], [6.392, 1.801, 10.059], [10.125, 0.229, 10.702], [3.097, 2.569, 7.717], [2.08, 8.963, 5.521], [1.762, 10.338, 6.351], [2.645, 7.499, 6.002], [8.332, 1.097, 7.001], [2.472, 10.2, 7.795], [7.482, 9.965, 5.18], [10.321, 6.966, 8.05], [2.577, 8.648, 9.983], [4.007, 6.961, 5.313], [0.298, 5.559, 8.948], [3.704, 10.04, 11.979], [2.395, 1.121, 5.596], [9.671, 10.232, 9.183], [3.61, 4.715, 9.634], [0.201, 0.15, 6.68], [9.241, 6.435, 6.929], [7.943, 5.784, 7.62], [9.301, 2.856, 9.738], [3.154, 8.936, 8.529], [1.223, 0.069, 11.077], [3.517, 3.098, 9.198], [5.884, 4.93, 5.028], [5.559, 4.285, 23.955], [5.561, 7.786, 23.949], [8.086, 0.792, 24.15], [2.893, 8.003, 21.774], [8.083, 7.79, 24.147], [4.302, 0.786, 25.533], [5.754, 0.755, 21.793], [9.552, 4.288, 25.545], [2.832, 7.782, 24.14], [4.398, 6.807, 20.891], [4.143, 1.575, 20.966], [0.312, 0.798, 23.951], [1.969, 4.252, 20.275], [1.645, 6.206, 22.339], [4.304, 4.284, 25.538], [8.054, 10.012, 19.195], [7.623, 8.778, 15.468], [5.592, 2.538, 25.913], [9.61, 9.087, 15.362], [0.308, 4.286, 23.962], [9.552, 7.789, 25.534], [9.126, 3.846, 18.359], [0.703, 4.453, 21.851], [3.153, 2.532, 25.967], [7.297, 8.107, 19.999], [8.802, 1.411, 18.411], [0.344, 9.54, 25.896], [7.988, 6.996, 16.452], [1.72, 9.536, 24.428], [0.31, 7.784, 23.951], [2.836, 0.789, 24.142], [3.153, 9.534, 25.954], [4.31, 4.764, 18.579], [10.262, 1.101, 21.943], [2.46, 2.297, 20.38], [2.545, 1.438, 18.514], [8.402, 6.044, 25.966], [9.556, 0.79, 25.536], [5.563, 0.796, 23.953], [1.716, 2.536, 24.441], [0.41, 3.011, 18.105], [5.592, 9.537, 25.9], [6.394, 0.379, 19.921], [6.968, 6.038, 24.438], [0.313, 0.983, 18.274], [8.084, 4.289, 24.158], [8.024, 3.892, 16.729], [3.154, 6.039, 25.964], [6.062, 7.827, 21.615], [6.971, 9.54, 24.437], [1.522, 2.509, 22.276], [5.533, 5.542, 15.961], [7.845, 4.218, 21.667], [6.855, 2.469, 22.252], [4.301, 7.783, 25.528], [1.716, 6.033, 24.44], [8.405, 9.539, 25.965], [3.199, 6.337, 19.063], [0.343, 6.04, 25.912], [6.968, 2.54, 24.443], [9.533, 2.932, 21.651], [7.581, 4.138, 19.737], [6.849, 9.548, 22.37], [0.865, 1.006, 20.296], [6.974, 6.051, 22.221], [9.483, 5.745, 18.416], [9.129, 10.228, 21.101], [9.542, 5.467, 21.47], [8.404, 2.538, 25.972], [5.592, 6.037, 25.905], [0.344, 2.536, 25.915], [2.833, 4.285, 24.156], [9.779, 0.78, 13.932], [1.483, 9.382, 22.307], [2.104, 6.329, 17.403], [3.16, 1.377, 15.427], [9.988, 9.478, 18.567], [10.445, 7.528, 17.153], [10.02, 7.898, 21.551], [3.213, 3.353, 16.914], [1.721, 8.214, 12.392], [7.459, 0.036, 14.417], [3.735, 7.096, 15.58], [6.462, 1.628, 11.685], [5.582, 8.432, 14.743], [3.116, 1.755, 13.0], [6.06, 8.948, 12.504], [1.884, 7.677, 20.099], [7.101, 9.782, 17.34], [4.437, 10.263, 18.412], [6.515, 6.03, 18.216], [5.078, 1.764, 17.356], [4.445, 9.302, 21.507], [2.694, 9.39, 16.382], [2.394, 4.701, 12.323], [6.947, 1.721, 16.154], [0.727, 0.724, 16.331], [2.574, 4.777, 14.908], [4.485, 7.556, 18.087], [7.927, 7.649, 13.704], [10.002, 7.343, 12.376], [7.492, 5.387, 14.647]]}, "structure_after_r2SCAN": {"cell_angstrom": [10.5, 10.5, 31.0], "elements": "Si Si O O O O O Si O O Si O O O Si O O O Si O O Si Si O O O O Si O O O O Si O Si O Si O Si O O O O O Si O Si Si Si O O Si Si O O O O O O Si O O O O O Si O Si Si O Si O O O O Hf O Hf Hf Hf O O O O O O Hf Hf Hf O O O Hf Hf Hf O O O O O Hf O O O O Hf Hf O O Hf O Hf O O O Hf Hf O O O Hf Hf O O Hf O Hf Hf O Hf O Hf O O O O O O O O O O O O Ac O O O O Ac Ac Ac O O Ac O O Ac Ac O O Ac Ac O O O O Ac O O O O Ac Ac", "tags": "000111010100000011001001000110110001111011011111100000000101101100010110222122122112112112122112112122221111222212121212121111222122111111112222111111111111111111111111111111", "positions_angstrom": [[7.484, 8.54, 5.992], [7.099, 0.85, 5.981], [1.597, 6.34, 5.65], [1.123, 10.598, 13.765], [5.967, 4.363, 12.06], [9.039, 9.985, 11.736], [4.735, 9.194, 8.659], [2.164, 9.318, 11.403], [6.748, 2.186, 5.114], [0.682, 3.074, 13.575], [2.865, 2.581, 6.117], [6.34, 3.605, 7.225], [8.898, 7.745, 6.039], [1.711, 3.65, 5.68], [1.023, 4.974, 6.291], [5.766, 0.5, 6.881], [5.022, 2.508, 13.746], [8.074, 5.894, 11.672], [5.43, 6.338, 5.756], [4.28, 2.982, 5.477], [7.665, 2.711, 9.544], [6.027, 9.98, 8.131], [9.657, 0.68, 7.811], [9.664, 1.881, 10.981], [5.428, 6.012, 7.371], [2.886, 7.628, 7.607], [1.308, 4.886, 7.894], [6.238, 2.917, 12.785], [1.218, 5.792, 10.256], [9.919, 5.189, 6.1], [6.554, 0.317, 9.429], [0.127, 5.742, 13.812], [6.574, 5.019, 8.008], [10.076, 2.051, 8.605], [5.82, 3.424, 5.684], [2.252, 2.967, 10.297], [1.485, 0.106, 15.347], [7.581, 3.056, 13.675], [2.327, 4.654, 10.67], [6.456, 7.503, 5.326], [4.903, 2.375, 9.558], [9.706, 4.445, 9.485], [7.07, 8.876, 7.54], [5.622, 6.932, 11.331], [6.578, 5.656, 11.131], [6.47, 5.038, 9.592], [1.24, 4.596, 13.65], [6.374, 1.842, 10.002], [9.951, 0.226, 10.649], [3.097, 2.569, 7.717], [2.08, 8.963, 5.521], [1.762, 10.338, 6.351], [2.645, 7.499, 6.002], [8.332, 1.097, 7.001], [2.472, 10.2, 7.795], [7.482, 9.965, 5.18], [10.321, 6.966, 8.05], [2.552, 8.641, 9.961], [4.007, 6.961, 5.313], [0.302, 5.578, 8.952], [3.461, 10.154, 11.917], [2.395, 1.121, 5.596], [9.534, 10.221, 9.124], [3.61, 4.726, 9.618], [0.201, 0.15, 6.68], [9.241, 6.435, 6.929], [7.943, 5.784, 7.62], [9.277, 2.885, 9.711], [3.154, 8.936, 8.529], [1.024, -0.026, 10.947], [3.507, 3.117, 9.19], [5.884, 4.93, 5.028], [4.915, 4.606, 23.558], [4.917, 8.107, 23.552], [7.442, 1.113, 23.752], [2.269, 8.336, 21.334], [7.44, 8.111, 23.749], [3.658, 1.107, 25.136], [5.145, 1.074, 21.377], [8.908, 4.609, 25.148], [2.188, 8.104, 23.743], [3.781, 7.078, 20.605], [3.511, 2.028, 20.899], [-0.332, 1.12, 23.554], [1.406, 4.464, 19.899], [1.043, 6.51, 21.928], [3.66, 4.605, 25.141], [7.435, 10.288, 18.895], [7.214, 8.969, 15.255], [4.948, 2.859, 25.515], [9.302, 8.982, 14.895], [-0.336, 4.607, 23.564], [8.908, 8.11, 25.136], [8.744, 4.074, 18.23], [0.094, 4.783, 21.434], [2.509, 2.853, 25.57], [6.747, 8.381, 19.7], [8.285, 1.633, 18.172], [-0.3, 9.862, 25.498], [7.673, 7.258, 16.301], [1.077, 9.858, 24.031], [-0.334, 8.106, 23.554], [2.192, 1.11, 23.745], [2.51, 9.855, 25.556], [3.872, 4.963, 18.374], [9.535, 1.456, 21.582], [1.845, 2.503, 20.123], [1.982, 1.438, 18.354], [7.759, 6.365, 25.569], [8.912, 1.111, 25.139], [4.919, 1.117, 23.556], [1.073, 2.857, 24.044], [-0.028, 3.122, 17.797], [4.948, 9.858, 25.503], [5.741, 0.668, 19.523], [6.324, 6.359, 24.041], [-0.215, 1.11, 18.028], [7.44, 4.61, 23.761], [7.718, 4.195, 16.584], [2.51, 6.36, 25.567], [5.428, 8.139, 21.242], [6.327, 9.862, 24.04], [0.844, 2.848, 21.939], [5.238, 5.738, 15.634], [7.23, 4.563, 21.311], [6.316, 2.762, 21.886], [3.657, 8.104, 25.131], [1.072, 6.354, 24.043], [7.761, 9.86, 25.567], [2.727, 6.499, 18.752], [-0.301, 6.362, 25.515], [6.324, 2.861, 24.046], [8.952, 3.303, 21.054], [7.017, 4.444, 19.406], [6.19, 9.86, 22.008], [0.216, 1.24, 20.054], [6.317, 6.359, 21.861], [9.253, 5.922, 18.408], [8.434, 10.555, 20.829], [8.9, 5.821, 21.282], [7.761, 2.86, 25.575], [4.948, 6.358, 25.508], [-0.3, 2.857, 25.518], [2.189, 4.606, 23.758], [9.369, 1.131, 13.74], [0.874, 9.678, 21.919], [1.688, 6.277, 17.079], [2.702, 1.178, 15.439], [9.4, 9.658, 18.405], [10.146, 7.72, 16.966], [9.428, 8.202, 20.983], [2.612, 3.515, 16.837], [1.632, 8.172, 12.359], [7.197, 0.293, 14.345], [3.342, 7.167, 15.234], [6.373, 1.724, 11.618], [5.176, 8.744, 14.621], [2.792, 1.803, 12.988], [5.78, 9.12, 12.272], [1.316, 7.954, 19.642], [6.563, 10.029, 17.066], [3.88, 10.4, 17.794], [6.061, 6.252, 17.89], [4.551, 2.072, 17.127], [3.828, 9.62, 21.057], [1.885, 9.232, 16.106], [2.278, 4.678, 12.261], [6.512, 2.019, 16.042], [0.143, 0.759, 16.073], [2.423, 4.719, 14.737], [3.967, 7.73, 17.756], [7.378, 7.861, 13.514], [9.732, 7.707, 12.692], [7.26, 5.559, 14.432]]}, "run_times": ["melt and quench of 2 cells with the learned potential PET-MAD, 64 runs (174 atoms): 2,699 to 5,147 s each on 4 vCPUs (AMD EPYC, Intel Xeon).", "r²SCAN relaxation, 128 runs (174 atoms): 419 to 4,135 s each on 16 vCPUs (AMD EPYC, Intel Xeon).", "a step, with no result as it stopped with an error, 8 runs: 7 to 9 s each on 16 vCPUs (AMD EPYC, Intel Xeon)."]}